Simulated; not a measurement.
{"formula": "Fe5Al", "space_group": "Cmmm", "property": "magnetic moments under pressure", "method": {"name": "r²SCAN, from cells of slightly less and more volume with the shape and atoms relaxed, at 0 K", "program": "dft", "known_error": "In our tests of r²SCAN on three strongly magnetic metals, the net moment's fall with pressure was within 12% of the measured one in two of them, but three times too small in YFe₂, and in 29 crystals whose d ln m/d ln V was 1 or more, another meta-GGA found no magnetic order in half, and typically differed by a factor of two in the rest."}, "notes": ["The remaining notes are on the crystal's structure and ground state.", "r²SCAN puts the magnetic metals Cr, Fe and Co too low in energy beside many of their compounds, so one that has been made can seem unstable, most of all where that element is among its competing phases.", "r²SCAN can give a metal moments that are too large, or that the real one lacks, and can choose the wrong order."], "caution": "Some of these results are doubtful; see the notes after them.", "structure": {"cell": {"a": 4.01, "b": 11.975, "c": 3.002}, "sites": [["Fe", "2a", 0, 0, 0], ["Fe", "4i", 0, 0.3283, 0], ["Fe", "4j", 0, 0.1626, 0.5], ["Al", "2c", 0.5, 0, 0.5]], "relaxed_in": "r²SCAN", "starting_structure": "a calculated one from the Alexandria database"}, "values": {"log_moment_slope_with_log_volume": 0.68, "hydrostatic_bulk_modulus_GPa": 154}, "ground_state": {"method": "r²SCAN", "program": "dft", "energy_above_hull_meV_per_atom": 32, "magnetic_order": "ferromagnetic"}, "notes_on_the_results": {"notes": ["With 2% less and more volume (steps of 0.02 in ln V), and the shape and atoms relaxed, in the same magnetic order, the pressure changes by +3.24 and −2.93 GPa, which is a bulk modulus of 154 GPa. Each 1% of volume changes a by 0.29%, b by 0.26% and c by 0.44%.", "The integral of the spin density's size, which is 2.41 μB per atom, changes by −1.35% when squeezed and by +1.36% when stretched, so d ln m/d ln V is 0.68. The net moment changes by −0.160 and +0.164 μB per formula unit.", "Its elastic constants didn't settle whether the structure is mechanically stable, and these results are for it with its symmetry kept.", "The remaining notes are on the crystal's structure and ground state.", "The crystal lies 32 meV per atom above another structure of this formula, one built by analogy with a form of Fe₄GaAl, in space group C2/m."]}, "run_times": {"this_property": ["r²SCAN relaxation in a fixed cell, 8 runs (6 atoms, 1,188 k-points, spin-polarised): from 13 s (1 step) to 22 s (4 steps) on 16 vCPUs (AMD EPYC), summing to 2.1 min."]}}